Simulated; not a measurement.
{"formula": "Al23B50", "space_group": "P-1", "property": "orbital make-up of the electronic states", "method": {"name": "r²SCAN, with Löwdin's projections of the states", "program": "our DFT code", "known_error": "In our tests on 61 crystals, our DFT code and VASP agreed within 0.05 eV on a centre and 1 point on a share nine times in ten, but another choice of orbitals often changes a share by 10 to 60% of itself, and typically moves a centre by 0.1 eV, or by 0.3 for an early metal's d and 0.7 for a metal's p."}, "notes": ["Our DFT code projects the states on free atoms' orbitals, made orthogonal by Löwdin's method, and our own script averages over energy, so counts and shares are approximate.", "A shell's centre is the mean energy of the middle 80% of its filled states, over all its element's atoms, and its marks are the means around their 10% and 90% points. Its count includes its share of the bonds, so a formally empty shell has one too.", "Energies are from the Fermi level, and states are counted down to −17 eV. A shell may have gaps between its marks, so its centre is a mean and needn't be a level. Weight in a distant band can pull a mark far out, and the centre too.", "Densities of states are of both spins, and are converged to about 5%, except beside narrow peaks and in dips. Those at the Fermi level are averaged over about 0.1 eV, so beside a steep edge they take in its tail.", "The rest of the states lies in shells that aren't named, such as most elements' outer s, or in no orbital, as between the atoms."], "structure": {"cell": {"a": 6.101, "b": 10.211, "c": 10.198, "alpha": 95.7, "beta": 96.84, "gamma": 95.44}, "sites": [["Al", "1a", 0, 0, 0], ["Al", "2i", 0.0397, 0.5991, 0.119], ["Al", "2i", 0.1207, 0.802, 0.3622], ["Al", "2i", 0.1565, 0.3943, 0.4726], ["Al", "2i", 0.1952, 0.9955, 0.6031], ["Al", "2i", 0.2314, 0.6071, 0.7213], ["Al", "2i", 0.2818, 0.1984, 0.8415], ["Al", "2i", 0.3068, 0.8012, 0.9532], ["Al", "2i", 0.3567, 0.3949, 0.0836], ["Al", "2i", 0.3896, 0.0069, 0.2007], ["Al", "2i", 0.4419, 0.5985, 0.3203], ["Al", "2i", 0.4675, 0.1992, 0.4331], ["B", "2i", 0.0199, 0.6332, 0.8936], ["B", "2i", 0.0197, 0.9661, 0.2269], ["B", "2i", 0.0602, 0.2334, 0.0128], ["B", "2i", 0.0605, 0.5679, 0.3462], ["B", "2i", 0.0982, 0.8311, 0.1351], ["B", "2i", 0.1003, 0.1666, 0.4672], ["B", "2i", 0.14, 0.4337, 0.2532], ["B", "2i", 0.1399, 0.7667, 0.5865], ["B", "2i", 0.1795, 0.0331, 0.3739], ["B", "2i", 0.18, 0.3665, 0.7072], ["B", "2i", 0.22, 0.9671, 0.8265], ["B", "2i", 0.2213, 0.6339, 0.4922], ["B", "2i", 0.2595, 0.2323, 0.6148], ["B", "2i", 0.2603, 0.5657, 0.9479], ["B", "2i", 0.298, 0.8332, 0.7335], ["B", "2i", 0.3, 0.1668, 0.0662], ["B", "2i", 0.34, 0.4334, 0.8538], ["B", "2i", 0.3397, 0.7661, 0.1871], ["B", "2i", 0.3805, 0.3669, 0.3066], ["B", "2i", 0.383, 0.0348, 0.9721], ["B", "2i", 0.4202, 0.6329, 0.0937], ["B", "2i", 0.4198, 0.9657, 0.4276], ["B", "2i", 0.4584, 0.233, 0.2134], ["B", "2i", 0.4584, 0.5661, 0.5466], ["B", "2i", 0.4997, 0.1665, 0.6665]], "relaxed_in": "r²SCAN", "starting_structure": "a calculated one from the Materials Project"}, "values": {"filled_shells": {"Al 3p": {"electrons_per_atom": 1.4, "centre_eV": -8.33, "lower_mark_eV": -14.3, "upper_mark_eV": -2.4}, "B 2p": {"electrons_per_atom": 2.7, "centre_eV": -5.69, "lower_mark_eV": -11.3, "upper_mark_eV": -1.8}}, "states_at_the_fermi_level_per_eV_per_atom": 0.09, "mean_states_per_eV_per_atom_in_ranges_from_the_fermi_level": {"−1.5 to 0 eV": 0.13, "−0.3 to 0 eV": 0.093, "0 to 0.3 eV": 0.095, "0 to 1.5 eV": 0.12}, "shares_at_the_fermi_level_percent": {"B 2p": 57, "Al 3p": 16, "the rest": 26}, "states_at_the_fermi_level_per_eV_per_atom_of_its_element": {"Al 3p": 0.046, "B 2p": 0.075}}, "ground_state": {"method": "r²SCAN", "program": "our DFT code", "energy_above_hull_meV_per_atom": 0, "magnetic_order": "none"}, "notes_on_the_results": {"notes": ["Within 1.5 eV of the Fermi level the density of states, per eV and atom and averaged over about 0.1 eV, is highest (0.18) at −1.35 eV. Within 1.5 eV of the Fermi level it is lowest (0.090) at the Fermi level."]}, "run_times": {"this_property": ["Our DFT code, r²SCAN single point with density of states (73 atoms, 96 k-points, 539-point k-mesh for the density of states): 20 min on 16 vCPUs (AMD EPYC)."]}}